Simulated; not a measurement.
{"formula": "CuCoPtS4", "space_group": "Imma", "property": "Seebeck coefficient against doping and temperature", "of": {"carriers": "holes"}, "method": {"name": "Boltzmann equation at a constant relaxation time, on HSE06's bands with spin–orbit coupling", "program": "The DFT code and BoltzTraP2 26.3.1", "known_error": "In our tests on 16 doped crystals with gaps under 1 eV in r²SCAN, it missed 66 measured coefficients by 20 μV/K in the median, and nine in ten by under 70. Our tests had bands that were fitted to HSE06's levels at fewer k-points."}, "notes": ["Each mass is that of one parabolic band with as many holes and the same conductivity or Seebeck coefficient. Those are of the holes alone, and count the undoped crystal's own among them.", "The values without an axis are for grains of all orientations side by side.", "While one sign of carrier conducts, the coefficient depends on how the relaxation time changes with energy, and not on its length. The second set of values has scattering in proportion to the density of states, which in doped crystals missed measurements by more, nearly always falling short, and sometimes had the wrong sign.", "Doping only moves the Fermi level in the static crystal's bands, which is crude at 10²¹ per cm³. Phonon drag and polarons are left out, and whether the crystal can be so doped or so heated isn't calculated.", "The remaining notes are on the crystal's structure and ground state.", "r²SCAN puts Cu's and Ag's filled d levels too high, so such a compound's gap is typically 0.6 to 1.1 eV too narrow, and can close."], "caution": "Some of these results are doubtful; see the notes after them.", "structure": {"cell": {"a": 6.775, "b": 6.952, "c": 9.717}, "sites": [["Cu", "4e", 0, 0.25, 0.6305], ["Co", "4c", 0.25, 0.25, 0.25], ["Pt", "4a", 0, 0, 0], ["S", "8h", 0, 0.0297, 0.2445], ["S", "8i", 0.2369, 0.25, 0.0171]], "relaxed_in": "r²SCAN", "starting_structure": "a calculated one from the Alexandria database"}, "values": {"net_doping_per_cm3": [1e+18, 1e+19, 1e+20, 1e+21], "seebeck_coefficient_microvolt_per_K": {"300 K": [557, 361, 188, 88], "600 K": [696, 498, 308, 151], "900 K": [647, 566, 371, 190]}, "seebeck_coefficient_with_scattering_by_density_of_states_microvolt_per_K": {"300 K": [483, 287, 113, 51], "600 K": [602, 405, 218, 100], "900 K": [483, 481, 291, 137]}, "seebeck_coefficient_by_axis_microvolt_per_K": {"a": {"300 K": [528, 332, 158, 77], "600 K": [663, 466, 278, 136], "900 K": [642, 541, 348, 176]}, "b": {"300 K": [606, 409, 225, 97], "600 K": [729, 531, 336, 162], "900 K": [652, 586, 390, 200]}, "c": {"300 K": [586, 391, 213, 92], "600 K": [716, 518, 325, 156], "900 K": [650, 577, 382, 194]}}, "conductivity_over_relaxation_time_1e18_per_ohm_m_s": {"300 K": [0.02, 0.2, 1.8, 16], "600 K": [0.017, 0.17, 1.7, 17], "900 K": [0.018, 0.17, 1.7, 17]}, "conductivity_over_relaxation_time_by_axis_1e18_per_ohm_m_s": {"a": {"300 K": [0.034, 0.34, 2.8, 18], "600 K": [0.023, 0.23, 2.2, 18], "900 K": [0.021, 0.2, 1.9, 17]}, "b": {"300 K": [0.011, 0.11, 1.2, 15], "600 K": [0.014, 0.14, 1.4, 16], "900 K": [0.017, 0.15, 1.6, 17]}, "c": {"300 K": [0.014, 0.14, 1.4, 15], "600 K": [0.015, 0.15, 1.5, 16], "900 K": [0.017, 0.15, 1.6, 16]}}, "undoped_seebeck_coefficient_microvolt_per_K": {"600 K": -583, "900 K": -391}, "undoped_seebeck_coefficient_with_scattering_by_density_of_states_microvolt_per_K": {"600 K": -768, "900 K": -530}, "undoped_seebeck_coefficient_by_axis_microvolt_per_K": {"a": {"600 K": -436, "900 K": -331}, "b": {"600 K": -685, "900 K": -428}, "c": {"600 K": -640, "900 K": -415}}, "undoped_conductivity_over_relaxation_time_1e18_per_ohm_m_s": {"600 K": 0.00012, "900 K": 0.01}, "undoped_conductivity_over_relaxation_time_by_axis_1e18_per_ohm_m_s": {"a": {"600 K": 0.00013, "900 K": 0.011}, "b": {"600 K": 0.00012, "900 K": 0.011}, "c": {"600 K": 0.00011, "900 K": 0.01}}, "undoped_carriers_of_each_sign_per_cm3": {"600 K": 1700000000000000.0, "900 K": 1.6e+17}, "fermi_level_below_the_valence_band_top_eV": {"300 K": [-0.1, -0.04, 0.03, 0.16], "600 K": [-0.27, -0.15, -0.03, 0.14], "900 K": [-0.47, -0.29, -0.11, 0.11]}, "conductivity_mass_in_electron_masses": {"300 K": [1.4, 1.4, 1.6, 1.8], "600 K": [1.6, 1.6, 1.7, 1.7], "900 K": [1.7, 1.7, 1.7, 1.7]}, "seebeck_mass_in_electron_masses": {"300 K": [1.6, 1.7, 1.9, 3.1], "600 K": [2.4, 2.4, 2.5, 3.1], "900 K": [2.7, 2.7, 2.8, 2.9]}, "highest_power_factor_over_relaxation_time_1e10_W_per_m_K2_s": {"300 K": 12, "600 K": 38, "900 K": 60}, "doping_at_that_power_factor_per_cm3": {"300 K": 1e+21, "600 K": 1e+21, "900 K": 1e+21}, "seebeck_coefficient_at_that_power_factor_microvolt_per_K": {"300 K": 88, "600 K": 151, "900 K": 190}, "with_a_coefficient_of_at_least_100_microvolt_per_K": {"highest_power_factor_over_relaxation_time_1e10_W_per_m_K2_s": {"300 K": 11}, "doping_at_that_power_factor_per_cm3": {"300 K": 7e+20}, "seebeck_coefficient_at_that_power_factor_microvolt_per_K": {"300 K": 101}}, "gap_of_these_bands_eV": 1.17}, "ground_state": {"method": "r²SCAN", "program": "dft", "energy_above_hull_meV_per_atom": 0, "magnetic_order": "none"}, "notes_on_the_results": {"notes": ["HSE06's levels were calculated at every k-point. A rough fit to them, from r²SCAN's bands, served only to choose the first of those k-points.", "The bands have a gap of 1.17 eV, against a gap of 0.67 eV in r²SCAN with spin–orbit coupling.", "Within 0.3 eV of their top, the valence bands have maxima at Γ (one valley), at Γ (one valley, 0.08 eV lower) and at Γ (one valley, 0.15 eV lower).", "The sums count the calculated bands' states within 1.2 eV of the band edges, with BoltzTraP2's limit on the Fermi function's argument (fd._FD_XMAX) set to 60. For the second set, our script finds the mean squared velocity at each energy in bins of 0.005 meV, on up to eight randomly shifted k-meshes.", "BoltzTraP2 interpolated the bands from 258 k-points that symmetry leaves distinct, and misses further points near the edges by about 2 meV. As a check, the sums were repeated with those further points in the interpolation, with other random shifts. That changes the given tables of Seebeck coefficients and conductivities by 1% or less, with a coefficient's size taken as at least 86 μV/K and at most 500.", "The undoped crystal's own electrons and holes change the coefficient by 10 μV/K or more up to 10¹⁸ per cm³ at 900 K, and the second set's often at heavier doping and lower temperature too. Those values hang on the gap, and on giving electrons and holes the same relaxation time.", "The undoped values hang on the gap, and the coefficient above all on the assumption that electrons and holes have the same relaxation time. At 600 K they hold only for a perfect crystal, since a real one's defects can outnumber so few carriers. At 300 K so few carriers cross the gap that they aren't given.", "The highest power factor is sought among the dopings of 10¹⁷ to 10²¹ per cm³ that give the coefficient the carriers' own sign, and leave the Fermi level within 0.5 eV of the gap. At 300, 600 and 900 K it is still rising at one of those limits. At 300 K its coefficient is under 100 μV/K in size, so the carriers' own conduction of heat would leave a poor thermoelectric."]}, "run_times": {"this_property": ["r²SCAN+SOC single point with band energies, 9 runs (14 atoms, 72 k-points): from 9 s (bands at 5 k-points) to 47 s (bands at 94 k-points) on 16 vCPUs (AMD EPYC), summing to 3.9 min.", "Gaussian-process model of a hybrid's correction to the bands, 5 runs: 1 to 3 s each on 4 vCPUs, summing to 9 s.", "HSE06+SOC single point with band energies, 4 runs (14 atoms, 16 k-points, light settings): from 83 s (bands at 12 k-points) to 2.3 min (bands at 18 k-points) on 16 vCPUs (AMD EPYC), summing to 7.0 min.", "HSE06+SOC single point with band energies, 6 runs (14 atoms, 16 k-points, light settings): from 2.0 min (bands at 3 k-points) to 36 min (bands at 99 k-points) on 16 vCPUs (Intel Xeon), summing to 1.7 h.", "BoltzTraP2, band interpolation and Boltzmann transport, 2 runs (14 atoms, 11 bands): 19 s (258 irreducible k-points) and 20 s (298 irreducible k-points) on 4 vCPUs (Intel Xeon).", "BoltzTraP2, band interpolation and search for valleys (14 atoms, 11 bands, 258 irreducible k-points): 4 s on 4 vCPUs (Intel Xeon).", "Together these used 30 vCPU-hours."]}}